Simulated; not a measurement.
{"formula": "CaCo2O4", "space_group": "Pnma", "property": "point defect", "of": {"defect": "Ni on Co's site", "site": ["Co", "4c", 0.056, 0.25, 0.3883]}, "method": {"name": "HSE06 supercell at one k-point, with the atoms held where r²SCAN left them after a search in PBEsol, and corrected for its size", "program": "VASP 6.6.1, with our DFT code for the band gap and the permittivities, and pydefect 0.10.1 for the correction", "known_error": "Twelve levels of V to Ni in five semiconductors, none an oxide or halide, lay 0.2 eV too near the valence band on average and up to 0.75."}, "notes": ["VASP then ran HSE06 on five of the defect's structures and on the perfect cell, with the atoms held. Those are the states that were stable in r²SCAN or might become so, with any other spin that lay lowest in PBEsol but that neither of the two could hold, and the hybrid hasn't tested any other charge. The valence-band top is the perfect cell's highest level, moved by r²SCAN's step from its k-point to the true top, and the gap of 3.6 eV is HSE06's by our DFT code.", "Where Ni has a partly filled d or f shell, its levels are less sure, since its structures and spins come from semilocal functionals, and a hybrid too can misplace such a shell.", "Only the nearest neighbours are listed, so longer bonds may be left out. The host's Co may turn high-spin beside a defect, which wasn't sought, so lower states may have been missed.", "HSE06 may make the gap of a non-magnetic compound of Co far too wide, as it does pyrite's by over 1 eV, so levels may lie nearer one edge or both than is given.", "The remaining notes are on the crystal's structure and ground state.", "A real form can lie above another if it is made at high pressure or temperature. DFT can also misrank two forms, as r²SCAN puts rutile above anatase, and hcp Co above bcc.", "The gap in r²SCAN is typically 20 to 30% too narrow, by our tests."], "caution": "Some of these results are doubtful; see the notes after them.", "structure": {"cell": {"a": 8.763, "b": 2.899, "c": 10.244}, "sites": [["Ca", "4c", 0.2385, 0.25, 0.1638], ["Co", "4c", 0.056, 0.25, 0.3883], ["Co", "4c", 0.0844, 0.25, 0.9024], ["O", "4c", 0.0804, 0.25, 0.5719], ["O", "4c", 0.3026, 0.25, 0.8453], ["O", "4c", 0.3862, 0.25, 0.5235], ["O", "4c", 0.4681, 0.25, 0.288]], "relaxed_in": "r²SCAN", "starting_structure": "a calculated one from the Materials Project"}, "values": {"host_band_gap_eV": 3.56, "stable_charges": null, "transition_levels": [{"charges": "+1/0", "above_valence_band_eV": null, "below_conduction_band_eV": null}, {"charges": "0/-1", "above_valence_band_eV": null, "below_conduction_band_eV": null}]}, "ground_state": {"method": "r²SCAN", "program": "our DFT code", "energy_above_hull_meV_per_atom": 34, "magnetic_order": "none"}, "notes_on_the_results": {"notes": ["Charges from +1 to −3 were calculated, in a supercell of 112 atoms whose images lie 10.5 Å apart. There, at one mean-value k-point, away from Γ, VASP relaxed 26 defect structures with PBEsol, and then, with r²SCAN, the best at each charge that the defect held. A relaxation stops, often at its first step in the second functional, once it is predicted to gain under 4 meV more in the first or 8 meV in the second, and that gain is counted. One that runs out of steps may have up to 50 meV left. The size correction (after Kumagai and Oba) uses a static permittivity of 11.4 to 11.6 by axis. Of two sites it is on the one that is lowest at a charge of −1, by 0.00 eV in PBEsol. Its other charges were started only there, and on another site its levels may differ.", "A charge of −3 isn't counted, since its last carriers may belong to the host, and stay near the defect only in so small a cell. But it may be a real state of the defect.", "As the Fermi level rises through the gap, the defect's charge seems to go from +1 to 0, then −1, then −3. (+1/0) isn't settled, and came out 0.58 eV above the valence-band top and 2.98 eV below the conduction-band bottom. (0/−1) isn't settled, and came out 1.03 eV above the valence-band top and 2.52 eV below the conduction-band bottom. (−1/−3) isn't settled: at a charge of −2, a further hole may well be held like the one before it, but this method can't show by how much. Whatever that state's energy, the charges −1 and −3 cross 3.37 eV above the valence-band top and 0.19 eV below the conduction-band bottom. The charge of −1 may not be stable at all, since the state at a charge of −2 may lie lower.", "Counting from the valence-band top, the study from r²SCAN's energies, in the same gap, has (+1/0) at 1.32 eV; (0/−1) at 1.75 eV.", "At a charge of −1, with two unpaired electrons and 81% of the atoms' spin on one Ni, it has 6 O at 1.97 to 2.04 Å, where Co had 6 O at 1.89 to 1.96 Å. At a charge of 0, with one unpaired electron and 73% of the atoms' spin on one Ni, it has 6 O at 1.96 to 2.04 Å, where Co had 6 O at 1.89 to 1.96 Å. At a charge of −3, with four unpaired electrons and 74% of the atoms' spin on one Ni and two Co, it has 6 O at 1.97 to 2.03 Å, where Co had 6 O at 1.89 to 1.96 Å. At a charge of +1, it has 6 O at 1.91 to 1.98 Å, where Co had 6 O at 1.89 to 1.96 Å.", "At a charge of −3, HSE06 leaves a force of 2.4 eV/Å, net of any in the perfect cell, on an atom, so that state might gain up to some tenths of an eV by relaxing.", "The remaining notes are on the crystal's structure and ground state.", "The crystal lies 34 meV per atom above another structure of this formula, one from the Materials Project in space group Pmmn."]}, "run_times": {"this_property": ["Our DFT code, r²SCAN single point (28 atoms, 40 k-points): 13 s on 4 vCPUs (AMD EPYC).", "Our DFT code, HSE06 single point with band energies (28 atoms, 81 k-points, bands at 4 k-points): 5.1 min on 16 vCPUs (AMD EPYC).", "Our DFT code, r²SCAN single point with band energies (28 atoms, 108 k-points, bands at 4 k-points): 30 s on 4 vCPUs (AMD EPYC).", "Our DFT code, r²SCAN DFPT Γ-point phonons, permittivity and Born charges with their ground state (28 atoms, 108 k-points, further k-points of its own for the field's response): 1.9 min on 16 vCPUs (AMD EPYC).", "pydefect, finite-size charge corrections, 31 runs: 2 to 4 s each on 4 vCPUs (AMD EPYC), summing to 82 s.", "Its runs, timed or not, include those on the perfect crystal, and the semilocal search for the defect's structures."]}}